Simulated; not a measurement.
{"property": "capture of carriers at a defect's level", "host": "α-quartz SiO₂", "formula": "SiO2", "space_group": "P3_221", "defect": "P on a site of Si next to an interstitial F", "symbol": "P_Si–F_i", "level": "(0/-1)", "method": "Every value is calculated by DFT, and not measured, in our plane-wave PAW DFT code. Each is under its method's name: the screened hybrid HSE06; DD-r²SCAN, which is r²SCAN with a share of 1/ε∞ = 0.417 of unscreened exact exchange; the middle-range hybrid HISS; or plain r²SCAN, whose gap is too narrow. The cell has 144 sites, on r²SCAN's lattice, with one mean-value k-point and smooth cutoffs centred on 510 eV (HSE06 and HISS) and 570 eV (DD-r²SCAN and r²SCAN). Each charge's start came from a search of many sites, shapes and spins in r²SCAN and HSE06, on an earlier build. HSE06 relaxed those starts. To find two states that a downhill path joins, one charge's structure is then given the other charge and relaxed. Each method relaxed both states at those spins, and followed each along the line through the minima, with closed shells kept unpolarised. Lower electronic states were searched for at both minima's structures, and not at the other points. The points take a looser SCF tolerance than the default, which moved a test's energy by under 0.2 meV. Where the carrier leaves its orbital on the defect, the difference of the two curves is extended as a straight line. Levels have Kumagai and Oba's correction (Phys. Rev. B 89, 195205), and count from that method's own band edges. The ions beyond the cell are added, as a second vibration that a point charge displaces, to the relaxation energies, Huang–Rhys factors, light, barriers and cross-sections. Cross-sections follow Alkauskas, Yan and Van de Walle (Phys. Rev. B 90, 075202), on each method's anharmonic curves. All take HSE06's electron–phonon coupling with the bands within 26 meV of the edge, uncorrected for the cell's charge, and a point charge's Sommerfeld factor at HSE06's harmonic mean mass. That analysis is by our own code. There is no spin–orbit coupling, dispersion term, vibrational entropy or narrowing of the gap by vibrations.", "lab_check": {"result": "This kind missed most of the marks that were set before it was compared with measurements. Only its levels passed. The figures are HSE06's, mostly for Si, Ge and GaN, and no gate oxide or silicon nitride was checked.", "levels": "Passed in HSE06 and DD-r²SCAN, and missed in the other two. 55 of 57 were found, and missed by 0.13 eV on average (10% of the gap), and by up to 0.67. DD-r²SCAN's missed by 0.13, HISS's by 0.18 and r²SCAN's by 0.28. Differences within a host missed by 0.14 eV, which is 90% of their mean size, though those over 0.2 eV had the right sign in 93% of pairs. The only three in oxides (Ga₂O₃ and ZnO) were all about 0.4 eV too shallow (34 to 71% of their depth). HSE06's gaps of GaN and AlN are 8% too narrow, and the other hybrids' 5 to 16% too wide. Oxides' gaps may be further off.", "relaxation_energies": "Missed. 20 were too large by 0.17 eV on average (53% of the measured mean), as an offset and not a factor, and the other hybrids' were larger still. In GaN about 0.07 eV of that comes from how the measured ones are defined. Changes within a host were good to 28%, and those over 0.1 eV had the right sign in 96% of pairs. Ten phonon energies were 37% too low, largely as they leave out the ions beyond the cell.", "light": "Missed. All 16 energies were too low, by 0.45 eV on average (17%; DD-r²SCAN's missed by 12% and HISS's by 11%) and by up to 1.3 in ZnO, though changes over 0.2 eV within a host all had the right sign. Ten widths in GaN were within 11% on average, but their order was unreliable.", "cross_sections": "Missed badly. 30 of 44 got a value. The 16 that release under three times their relaxation energy were off by a median factor of 10, and by up to 10⁵. The other 14 were off by a median factor of about 6,000, and by up to 10¹⁰ or more, nearly all too low, as were all 7 at attractive centres.", "barriers": "Missed. The cross-sections' own had a value for only 11, which missed by 0.02 eV on average, or as much as their size. Of the 16 classical barriers on the curves, 8 were under 0.1 eV, and the rest were 0.12 to 2.3 eV. So a high barrier or a small cross-section here doesn't show that the real capture is slow."}, "known_error": "A random sample, of 69 levels of 25 defects, was repeated in HSE06 in a cell about twice as large, at one k-point. In gaps over 2 eV the levels moved by 0.3% of the gap on average, the relaxation energies by 1.5% of their mean and the barriers by 5% of theirs. In narrower gaps those were 1.3%, 7% and 27%, the last mostly in a few cases. Cross-sections typically moved under twofold, but at worst by over 10⁵ (in Ge). By the later, fuller set of those repeats, about one in nine distances between the minima, and one in seven Huang–Rhys factors, moved by 10% or more. Searching 26 crossings in all coordinates changed their barriers by about 20% of their mean, and lowered 5 by over 0.1 eV. In a small cell, VASP's HSE06 repeated 172 sums of the two relaxation energies to 0.3% of their mean in the wider gaps, and to 0.5% in the narrower. In one more it ended in another electronic state, and was 55% higher. A barrier that rests on an extended curve is rough. Searching 61 defects again, with three times the random moves, found a lower state at 7 of their 183 stable charges (4%).", "definitions": "Q is the mass-weighted distance along the straight line from the higher charge's minimum (x = 0) to the lower's (x = 1). A charge's relaxation energy is its energy at the other's structure above its own minimum. Its phonon energy is from the cell's curvature along Q about that minimum, and its Huang–Rhys factor counts the phonons in its relaxation. A barrier on the curves is the least classical energy at which the two states meet, with the carrier at its band's edge. Tunnelling or a crossing off the line can make a real activation energy far lower, and a repulsive centre's field adds to it. Marcus's is (released − λ)²/4λ, for the mean relaxation energy λ, where the two are within twofold. A capture is inverted if it releases more than the final charge's relaxation energy. Light's energies are vertical ones, between the level and that band's edge. They're given where they lie in the gap and both charges keep the carrier on the defect, and don't show that it glows. A width is at half height, for a Gaussian. It takes one vibration along the line for all those in the cell, and so is narrower than they would give wherever soft and stiff ones both take part. A cross-section is for direct capture by many phonons alone, into one final structure, and is the coefficient over √(3kT/m), with the density-of-states mass. It leaves out capture through excited or hydrogen-like states, other vibrations, Auger capture and light, so a real one can be far larger. The carrier is taken to be in its band, though many oxides trap holes by themselves. A host's atom between the sites, with an empty site beside it, has sometimes just swung aside by about 1 Å, with its bonds whole. A small v is a vacancy.", "notes_with_values_in_HSE06_unless_they_name_another_method": ["Some of these results are doubtful; see the notes after them."], "band_gap_eV": {"HSE06": 7.82, "DD-r²SCAN": 10.58, "HISS": 8.97, "r²SCAN": 6.61}, "level_above_valence_band_eV": {"HSE06": 7.48, "DD-r²SCAN": 9.32, "HISS": 8.37, "r²SCAN": 6.47}, "distance_between_the_minima_u½Å": {"HSE06": 9.78, "DD-r²SCAN": 9.91, "HISS": 9.89, "r²SCAN": 9.76}, "longest_move_of_an_atom_Å": {"HSE06": 1.07, "DD-r²SCAN": 1.11, "HISS": 1.07, "r²SCAN": 1.09}, "part_of_each_relaxation_energy_from_ions_beyond_the_cell_eV": 0.33, "states": [{"charge": 0, "net_spin_μB": 0, "structure_in_HSE06": "One F lies between the sites, with 1 Si at 1.61 Å. Those two atoms are 3.07 Å apart.", "relaxation_energy_eV": {"HSE06": 3.71, "DD-r²SCAN": 3.97, "HISS": 3.94, "r²SCAN": 3.57}, "phonon_energy_meV": {"HSE06": 31, "DD-r²SCAN": 31, "HISS": 31, "r²SCAN": 30}, "Huang_Rhys_factor": {"HSE06": 110.0, "DD-r²SCAN": 120.0, "HISS": 120.0, "r²SCAN": 110.0}}, {"charge": -1, "net_spin_μB": 1, "structure_in_HSE06": "One O lies between the sites, with 1 P at 1.62 Å and 1 Si at 1.70 Å. One F lies between the sites, with 1 Si at 1.68 Å. One P lies on a 4-fold site of Si, with 4 O at 1.60 to 1.74 Å. A 2-fold site of O is empty, 1.23 Å from the O, 1.24 Å from the F and 1.57 Å from the P.", "relaxation_is_a_rough_one_from_an_extended_curve_in": "HSE06, DD-r²SCAN, HISS and r²SCAN", "relaxation_energy_eV": {"HSE06": 4.09, "DD-r²SCAN": 4.59, "HISS": 4.8, "r²SCAN": 3.9}, "phonon_energy_meV": {"HSE06": 32, "DD-r²SCAN": 33, "HISS": 32, "r²SCAN": 31}, "Huang_Rhys_factor": {"HSE06": 120.0, "DD-r²SCAN": 130.0, "HISS": 140.0, "r²SCAN": 120.0}}], "electron_capture": {"reaction": "P_Si–F_i(0) + e⁻ → P_Si–F_i(-1)", "centre": "neutral", "energy_released_eV": {"HSE06": 0.34, "DD-r²SCAN": 1.26, "HISS": 0.6, "r²SCAN": 0.14}, "barrier_rests_on_an_extended_curve_in": "HSE06, DD-r²SCAN, HISS and r²SCAN", "Marcus's_barrier_eV": {"HSE06": 0.81, "DD-r²SCAN": 0.53, "HISS": 0.81, "r²SCAN": 0.86}, "absorbed_light_that_frees_the_carrier_eV": {"HSE06": 4.05, "DD-r²SCAN": 5.23, "HISS": 4.54, "r²SCAN": 3.71}, "direct_multiphonon_cross_section_at_300_K_cm²": {"HSE06": "under 1e-24", "DD-r²SCAN": "under 1e-24", "HISS": "under 1e-24", "r²SCAN": "under 1e-24"}, "in_HSE06": {"coupling_eV_per_u½Å": 0.058, "coupling_taken_at": "P_Si–F_i(-1)", "Sommerfeld_factor_at_300_K": 1.0}}, "hole_capture": {"reaction": "P_Si–F_i(-1) + h⁺ → P_Si–F_i(0)", "centre": "attractive", "energy_released_eV": {"HSE06": 7.48, "DD-r²SCAN": 9.32, "HISS": 8.37, "r²SCAN": 6.47}, "barrier_on_the_curves_eV": {"HSE06": "over 2.5", "DD-r²SCAN": "over 2.5", "HISS": "over 2.5", "r²SCAN": "over 2.5"}, "Marcus's_barrier_eV": {"HSE06": 0.82, "DD-r²SCAN": 1.49, "HISS": 0.92, "r²SCAN": 0.5}, "emitted_light_eV": {"HSE06": 3.77, "DD-r²SCAN": 5.35, "HISS": 4.43, "r²SCAN": 2.9}, "its_width_at_0_K_eV": {"HSE06": 0.61, "DD-r²SCAN": 0.63, "HISS": 0.63, "r²SCAN": 0.6}, "doubts_on_the_cross_section": "An attractive centre often captures much faster through its hydrogen-like states.", "direct_multiphonon_cross_section_at_300_K_cm²": {"HSE06": "under 1e-24", "DD-r²SCAN": "under 1e-24", "HISS": "under 1e-24", "r²SCAN": "under 1e-24"}, "in_HSE06": {"coupling_eV_per_u½Å": 0.02, "coupling_taken_at": "P_Si–F_i(-1)", "Sommerfeld_factor_at_300_K": 63.0}}, "agreement_between_methods": {"the_level_lies": {"in the gap's upper half": "HSE06, DD-r²SCAN, HISS and r²SCAN"}, "the_lower_barrier_on_the_curves_is": {"the electron's": "HSE06, DD-r²SCAN, HISS and r²SCAN"}, "the_electron's_capture_is": {"not inverted": "HSE06, DD-r²SCAN, HISS and r²SCAN"}, "the_hole's_capture_is": {"inverted": "HSE06, DD-r²SCAN, HISS and r²SCAN"}, "range_of_λ_among_the_hybrids_as_percent_of_its_mean": 11}, "atoms_in_HSE06": {"orbital_that_takes_the_carrier": "By Löwdin's projections at x = 0.56 and one k-point, which can make like atoms differ, it has 44% on P1 (mostly p), 15% on O3 (mostly p) and 13% on O1 (mostly p), and 4% on the half of the atoms that is furthest from the defect.", "columns": "atom | place at x = 0, in Å from the defect's middle | move to x = 1, in Å | moments at x = 0 and 1, in μB | Bader charges likewise", "nearest_atoms": ["F1 | -0.77 0.95 -0.92 | 0.46 -0.71 -0.59 | 0.00 0.03 | -0.88 -0.89", "P1 | 0.77 -0.95 0.92 | -0.16 0.19 -0.12 | 0.00 0.48 | 3.94 3.05", "O1 | -0.30 -1.13 -0.07 | -0.68 0.51 0.65 | 0.00 0.17 | -1.59 -1.57", "O2 | 0.67 -2.10 1.95 | -0.10 0.02 -0.22 | 0.00 0.03 | -1.63 -1.63", "O3 | 2.19 -1.05 0.32 | 0.14 0.16 0.17 | 0.00 0.19 | -1.64 -1.56", "O4 | 0.71 0.37 1.72 | 0.03 0.02 0.19 | 0.00 0.02 | -1.63 -1.63", "Si1 | -1.75 -0.33 -1.00 | 0.00 -0.10 0.07 | 0.00 0.01 | 3.37 3.36", "O5 | -2.69 -0.83 0.26 | -0.42 -0.29 -0.45 | 0.00 0.01 | -1.66 -1.66"]}, "curves_in_HSE06": {"columns": "x | Q in u½Å | the cell's energy in eV above its own minimum, of P_Si–F_i(0) | of P_Si–F_i(-1). Brackets mark a point that the curve leaves out, as one charge's electrons are changing their state there or before it, and a dash one that wasn't obtained.", "points": ["-0.43 | -4.23 | 2.606 | (3.452)", "-0.32 | -3.18 | 1.411 | (2.283)", "-0.22 | -2.15 | 0.619 | (1.507)", "-0.12 | -1.20 | 0.181 | (1.080)", "0.00 | 0.00 | 0.000 | (0.906)", "0.11 | 1.09 | 0.122 | (1.026)", "0.22 | 2.17 | 0.429 | (1.315)", "0.33 | 3.26 | 0.830 | (1.637)", "0.44 | 4.35 | 1.245 | (1.746)", "0.56 | 5.43 | 1.628 | 1.474", "0.67 | 6.52 | 1.977 | 0.990", "0.78 | 7.61 | 2.339 | 0.500", "0.89 | 8.69 | 2.782 | 0.137", "1.00 | 9.78 | 3.378 | 0.000", "1.11 | 10.90 | 4.216 | 0.164", "1.22 | 11.91 | 5.195 | 0.609", "1.33 | 12.98 | 6.490 | 1.400", "1.44 | 14.12 | 8.146 | 2.592"]}, "host_crystal": {"primitive_cell_Å": ["4.9192 0.0000 0.0000", "-2.4596 4.2602 0.0000", "0.0000 0.0000 5.4160"], "supercell_matrix": [[-2, 1, 0], [-2, -3, 0], [2, 1, 2]], "nearest_image_Å": 13, "means_over_directions_in_r²SCAN": {"optical_permittivity": 2.4, "static_permittivity": 4.5, "mean_longitudinal_optical_phonon_meV": 124}, "masses_of_one_band_and_valley_in_HSE06": {"electron": {"density_of_states": 0.49, "harmonic_mean": 0.49}, "hole": {"density_of_states": 4.2, "harmonic_mean": 3.0}}}, "notes_on_the_results": {"notes_with_values_in_HSE06_unless_they_name_another_method": ["In P_Si–F_i(0) the parts have moved apart.", "P_Si–F_i(-1) is never the lowest charge (a negative U), by at least 0.59 eV: 0 and -2 are equal at 6.53 eV from the valence band's edge.", "In HSE06, HISS and r²SCAN the bound on the hole's barrier holds only on this straight line. Two parabolas with the mean relaxation energy would cross at under half that height, so a bent path may be far lower.", "In HSE06, DD-r²SCAN, HISS and r²SCAN an atom moves by over 0.6 Å, so one straight vibration describes the change only roughly.", "A level that involves a strongly relaxed state can depend on the cell. "]}, "run_times": ["HSE06 relaxation and search for lower electronic states in our DFT code, 3 runs (145 atoms): 24 to 30 s each on one H100.", "HSE06 in our DFT code: both charges' relaxations, the points of both curves, and the searches for lower electronic states (145 atoms): 159 s on one H100.", "HSE06 relaxation of the perfect supercell, and band edges in the primitive cell, in our DFT code (144 atoms): 15 s on one H200.", "HSE06 electron–phonon couplings with the band edges in our DFT code (145 atoms): 77 s on one H100.", "DD-r²SCAN in our DFT code: both charges' relaxations, the points of both curves, and the searches for lower electronic states (145 atoms): 259 s on one H100.", "DD-r²SCAN relaxation of the perfect supercell, and band edges in the primitive cell, in our DFT code (144 atoms): 16 s on one H200.", "HISS in our DFT code: both charges' relaxations, the points of both curves, and the searches for lower electronic states (145 atoms): 232 s on one H100.", "HISS relaxation of the perfect supercell, and band edges in the primitive cell, in our DFT code (144 atoms): 24 s on one H200.", "r²SCAN in our DFT code: both charges' relaxations, the points of both curves, and the searches for lower electronic states (145 atoms): 741 s on 32 vCPUs (Intel Xeon 6975P-C).", "r²SCAN relaxation of the perfect supercell, and band edges in the primitive cell, in our DFT code (144 atoms): 10 s on 32 vCPUs (AMD EPYC)."]}